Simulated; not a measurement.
{"formula": "Cu2HgSiTe2Se2", "space_group": "Fmm2", "property": "second-order optical susceptibility", "method": {"name": "r²SCAN perturbation theory to third order, for the electrons at low frequency with the ions held, on the structure from r²SCAN+rVV10", "program": "The DFT code, with our own scripts for the figures over directions", "known_error": "The error of these figures isn't known, since our tests against measurement counted no such run."}, "notes": ["The response has local fields but no excitons, and keeps r²SCAN's own gap, which is about 0.1 eV on its k-mesh, though a mesh can miss the band edges.", "Copper's filled 3d levels lie too high in r²SCAN, which often makes the gap far too narrow, so the electrons' response may be several times too large.", "A direction in square brackets is a lattice vector's.", "The remaining notes are on the crystal's structure and ground state.", "r²SCAN+rVV10 puts Cu's and Ag's filled d levels too high, so such a compound's gap is typically 0.6 to 1.1 eV too narrow, and can close.", "With spin–orbit coupling a gap in r²SCAN+rVV10 is usually too narrow, so it needn't be nearer the real one than the gap without."], "caution": "Some of these results are doubtful; see the notes after them.", "structure": {"cell": {"a": 8.385, "b": 8.45, "c": 11.228}, "sites": [["Cu", "8b", 0.25, 0.25, 0], ["Hg", "4a", 0, 0, 0.2388], ["Si", "4a", 0, 0, 0.7257], ["Te", "8c", 0, 0.2257, 0.873], ["Se", "8d", 0.2225, 0, 0.6039]], "relaxed_in": "r²SCAN+rVV10", "starting_structure": "a calculated one from the Open Quantum Materials Database"}, "values": {"powder_d_pm_per_V": null, "largest_d_with_pump_and_harmonic_polarised_alike_pm_per_V": null}, "ground_state": {"method": "r²SCAN+rVV10", "program": "dft", "energy_above_hull_meV_per_atom": 37, "magnetic_order": "none"}, "notes_on_the_results": {"notes": ["This run failed a check, so its figures are only in these notes, as calculated, and aren't given as values. In r²SCAN+rVV10 the gap is only 0.12 eV, under our limit of 0.3 eV, below which a response of third order may be far off. In r²SCAN+rVV10 the least direct gap is only 0.28 eV, under our limit of 0.7 eV, below which a response of third order depends strongly on the gap, and may not be converged.", "d = χ⁽²⁾/2 in pm/V, with x, y and z along a, b and c: d₃₂ = +454, d₃₁ = −164, d₃₃ = −134, and symmetry gives the rest.", "Kurtz and Perry's root mean square over orientations, as for a powder, is 295 pm/V. With the pump and its harmonic polarised alike, d reaches 500 pm/V, along [021].", "The electrons' refractive index at low frequency is 3.425 for light polarised along a, 3.885 along b and 3.433 along c. Miller's ratio, the powder's d over the cube of the mean susceptibility of 11.9, is 0.176 pm/V. The run bounds its own numerical error at 2.79 pm/V in an entry of d.", "Spin–orbit coupling, which this response leaves out, closes the crystal's calculated gap, and if it closes the real one these values don't hold."]}, "run_times": {"this_property": ["r²SCAN DFPT Raman tensors and χ⁽²⁾ with their ground state (8 atoms, 4×4×4 k-mesh, 9×9×9 k-mesh for the density and further k-points of its own for the field's response): 20 min on 16 vCPUs (AMD EPYC)."]}}